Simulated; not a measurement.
{"formula": "K3YF6", "space_group": "P2_1/c", "property": "the optical frequencies, with the atoms that move in each", "method": {"name": "lattice dynamics at Γ, starting from the crystal as relaxed in r²SCAN+D4", "program": "our DFT code", "run_in": "r²SCAN+D4", "as_run": ["Our DFT code calculated the vibrations at Γ from displacements in r²SCAN+D4, for the relaxed crystal."], "in_general": "The harmonic frequencies at the zone centre of the primitive cell are calculated in the ground state's own method and magnetic order, for a metal or an insulator. They leave out the longitudinal shift, anharmonicity and the rest of the zone, so they can't show that a crystal is stable. Against 15 or more crystals' measurements, r²SCAN's and HSE06's highest frequency was typically 2 or 3% off, more if soft. Our DFT code gives the force constants, or VASP the forces on displaced atoms, from which our own scripts take them. The scripts impose the crystal's symmetry and the acoustic sum rule, and find the modes."}, "notes": ["Our DFT code calculated the vibrations at Γ from displacements in r²SCAN+D4, for the relaxed crystal."], "values": {"lowest_optical_vibration_at_Γ_in_cm⁻¹": 36, "highest_vibration_at_Γ_without_the_longitudinal_shift_in_cm⁻¹": 466}, "structure": {"cell": {"a": 6.278, "b": 6.554, "c": 10.775, "beta": 124.16}, "sites": [["K", "2a", 0, 0, 0], ["K", "4e", 0.2223, 0.0559, 0.7429], ["Y", "2d", 0.5, 0, 0.5], ["F", "4e", 0.1698, 0.1789, 0.4489], ["F", "4e", 0.2505, 0.7323, 0.4226], ["F", "4e", 0.3971, 0.0639, 0.2748]], "relaxed_in": "r²SCAN+D4", "starting_structure": "a calculated one from the Materials Project"}, "notes_on_the_results": {"notes": ["Optical vibrations at Γ in cm⁻¹, each with the element that has the largest share of its kinetic energy: 36 (53% F), 47 (58% F), 56 (61% F), 58 (78% F), 73 (83% F), 73 (34% K), 80 (68% K), 83 (40% K), 92 (57% K), 98 (62% F), 102 (72% F), 103 (58% F), 107 (84% K), 109 (70% K), 114 (51% K), 114 (49% K), 121 (64% K), 130 (51% F), 133 (57% K), 134 (68% F), 139 (70% K), 146 (50% K), 149 (63% K), 151 (77% K), 158 (48% K), 159 (57% F), 161 (51% K), 165 (47% F), 165 (42% K), 178 (44% K), 180 (58% K), 184 (43% K), 195 (74% F), 195 (74% F), 199 (88% F), 209 (62% F), 213 (99% F), 221 (88% F), 221 (99% F), 222 (57% F), 227 (90% F), 229 (55% F), 234 (49% F), 243 (99% F), 247 (72% F), 366 (100% F), 375 (100% F), 377 (75% F), 377 (100% F), 381 (74% F), 385 (74% F), 399 (73% F), 401 (99% F), 404 (74% F), 416 (69% F), 464 (100% F), 466 (100% F). In a polar crystal these are the transverse frequencies.", "Each element's frequency in cm⁻¹, if one of its atoms moved in every primitive cell, all in step, with the other atoms held, as a root mean square over sites and directions: K 140, Y 235 and F 257. The root mean square of all the frequencies at Γ, with the three acoustic ones as zero, is 226 cm⁻¹."]}, "run_times": {"this_calculation": ["Our DFT code, r²SCAN+D4 finite-difference Γ-point phonons with their ground state (20 atoms, 24 k-points): 55 s on 16 vCPUs (AMD EPYC)."]}}